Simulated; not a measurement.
{"formula": "Ba2SiSe5", "space_group": "Cm", "property": "relaxed structure and formation energy", "method": {"name": "r²SCAN+rVV10", "program": "dft"}, "notes": ["A learned potential took the relaxation's first steps, and DFT finished it. No distortion of lower symmetry was looked for, except any that an order of spins or orbitals brings, so the crystal may be unstable against one.", "The hull is built from a list of measured and predicted phases of these elements, in the same method. Most of those were relaxed by a learned potential and then loosely by DFT, which in a few left the potential's cell as it was.", "A label such as Se1 counts that element's sites, in the structure's order.", "The formation energy is relative to bcc Ba, diamond Si and trigonal Se.", "Our list of phases has no other structure of this formula, so none was compared.", "The gap in r²SCAN+rVV10 is typically 20 to 30% too narrow, by our tests."], "values": {"formation_energy_eV_per_atom": -1.416, "energy_above_hull_meV_per_atom": 88, "cohesive_energy_eV_per_atom": 4.26, "band_gap_eV": 1.17, "gap_is_direct": false, "least_direct_gap_eV": 1.23, "density_g_per_cm3": 4.78, "volume_Å3_per_atom": 30.27, "magnetic_order": "none", "dimensions_of_bonding": 3, "is_polar": true, "nearest_neighbours_Å": {"Si–Se": 2.25, "Se–Se": 2.37, "Ba–Se": 3.33}, "neighbours": {"Ba": "10 Se at 3.33 to 3.92 Å and 1 Si at 3.67 Å", "Si": "4 Se (3 at 2.25 and 1 at 2.36 Å) [SiSe₄ tetrahedron, angles 102 to 126°]", "Se1": "1 Si at 2.25 Å and 4 Ba (2 at 3.37 and 2 at 3.47 Å)", "Se2": "1 Si at 2.36 Å, 1 Se at 2.37 Å (Si–Se–Se 107°) and 4 Ba (2 at 3.69 and 2 at 3.92 Å)", "Se3": "1 Se at 2.37 Å and 4 Ba (2 at 3.35 and 2 at 3.50 Å)", "Se4": "1 Si at 2.25 Å and 4 Ba at 3.33 to 3.76 Å"}, "lowest_mixture_of_other_formulas": [{"formula": "Ba2SiSe4", "space_group": "P2_1/m", "share_of_atoms": 0.875, "formation_energy_eV_per_atom": -1.718, "structure_is_from": "the Materials Project"}, {"formula": "Se", "share_of_atoms": 0.125}], "energy_above_that_mixture_meV_per_atom": 88}, "structure": {"cell": {"a": 8.641, "b": 10.476, "c": 7.072, "beta": 130.83}, "sites": [["Ba", "4b", 0, 0.2386, 0], ["Si", "2a", 0.1304, 0, 0.6521], ["Se", "2a", 0.3118, 0, 0.0674], ["Se", "2a", 0.3474, 0, 0.5579], ["Se", "2a", 0.6891, 0, 0.9431], ["Se", "4b", 0.4771, 0.3085, 0.5077]], "relaxed_in": "r²SCAN+rVV10", "before_relaxation": {"source": "a calculated one from the Alexandria database", "space_group": "Cm", "cell": {"a": 8.717, "b": 10.606, "c": 7.028, "beta": 128.17}, "sites": [["Ba", "4b", 0, 0.244, 0], ["Si", "2a", 0.1395, 0, 0.6568], ["Se", "2a", 0.2916, 0, 0.0623], ["Se", "2a", 0.379, 0, 0.5904], ["Se", "2a", 0.7009, 0, 0.9718], ["Se", "4b", 0.4927, 0.309, 0.5095]]}}, "notes_on_the_results": {"notes": ["Through its 10 Se, Ba shares faces with 6 Ba and 1 Si, edges with 2 Si, and corners with 10 Ba and 1 Si. Through its 4 Se, Si shares faces with 2 Ba, edges with 4 Ba, and corners with 2 Ba.", "No moments survive from a start with parallel spins.", "The band gap is indirect, from a point near k = (0.07, 0, 0.18) to a point near k = (0, 0.33, 0.5). The least direct gap lies at the zone-boundary point k = (0, 0, 0.5). Here k is in the reciprocal axes of the conventional cell."], "on_the_method": {"known_error": "On compounds with a large volume per atom in our tests, it missed measured formation enthalpies by 0.06 eV per atom and volumes by 1.7% on average. Its competing phases and elements may have used any of our builds. Put on one zero, their energies agreed within 0.13 meV per atom in nine of ten, but about one magnetic run in fifty ended in another state."}}, "run_times": {"relaxation_and_ground_state": ["The learned potential PET-MAD, first guess at the structure, which DFT may not use (8 atoms): 10 s on 4 vCPUs (Intel Xeon).", "r²SCAN+rVV10 single point, 2 runs (8 atoms): 18 s (45 k-points, spin-polarised) and 25 s (168 k-points) on 4 vCPUs.", "r²SCAN+rVV10 relaxation (8 atoms, 45 k-points, 8 steps): 13 s on 16 vCPUs (AMD EPYC).", "r²SCAN+rVV10 single point with band energies (8 atoms, 45 k-points, bands at 70 k-points): 9 s on 16 vCPUs (AMD EPYC).", "r²SCAN+rVV10 single point with band energies, 2 runs (8 atoms, 45 k-points): 14 s (bands at 10 k-points) and 17 s (bands at 24 k-points) on 4 vCPUs (AMD EPYC).", "Together these used 11 vCPU-minutes."]}}